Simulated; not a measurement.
{"formula": "Na6ZnS4", "space_group": "P6_3mc", "property": "Bader charges", "method": {"name": "r²SCAN, with Bader's analysis of the density", "program": "our DFT code", "known_error": "In our tests on over 100 crystals, our DFT code's and VASP's mean charges of an element differed by 0.01 e in the median, and by about 0.3 e at most, in perchlorates, where our DFT code's match a calculation with all the electrons."}, "notes": ["A Bader charge is not an oxidation state: in a salt it's usually smaller, and in an alloy it also counts how the atoms share the space.", "Our own script averages the atoms' charges, and gives any maximum of the density on a bond between two like atoms of a non-metal or metalloid to those atoms.", "The remaining notes are on the crystal's structure and ground state.", "The gap in r²SCAN is typically 20 to 30% too narrow, by our tests."], "structure": {"cell": {"a": 8.889, "c": 6.867}, "sites": [["Na", "6c", 0.1475, 0.8525, 0], ["Na", "6c", 0.4699, 0.5301, 0.327], ["Zn", "2b", "1/3", "2/3", 0.7101], ["S", "2b", "1/3", "2/3", 0.0549], ["S", "6c", 0.188, 0.812, 0.6033]], "relaxed_in": "r²SCAN", "starting_structure": "a calculated one from the Materials Project"}, "values": {"mean_charges_e": {"Na": 0.84, "Zn": 0.86, "S": -1.48}, "mean_basin_volumes_Å3": {"Na": 9.9, "Zn": 12.9, "S": 39.9}}, "ground_state": {"method": "r²SCAN", "program": "our DFT code", "energy_above_hull_meV_per_atom": 0, "magnetic_order": "none"}, "run_times": {"this_property": ["Our DFT code, r²SCAN single point with Bader charges (22 atoms, 150 k-points): 46 s on 4 vCPUs (AMD EPYC)."]}}